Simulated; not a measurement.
{"formula": "ScHfN2", "space_group": "R-3m", "property": "barrier to an atom's migration", "of": {"atom": "N", "mechanism": "vacancy", "path": "the easiest"}, "method": {"name": "r²SCAN in a supercell, on paths from nudged elastic bands in the learned potential PET-MAD", "program": "The DFT code, with UPET 0.3.1 and ASE 3.30 for the paths", "known_error": ""}, "notes": ["The barrier is the least energy, above the lowest form of one isolated vacancy, at which the hops that were found join into an endless path. The energy to make the vacancy, its binding to other defects, and zero-point motion are left out.", "The supercell has 64 atoms and repeats every 9.0 Å, with the crystal's lattice held. The vacancy is neutral, since the crystal is a metal.", "The potential's own figures and the size corrections come from structures that the learned potential PET-MAD relaxed and DFT didn't. The potential was trained on r²SCAN.", "Each energy has its own size correction, for the strain between the defect and its periodic copies, which the potential finds in a cell of 256 atoms.", "Fixed settings of the search for hops, unless a run says otherwise: BFGS relaxes the defect's forms to 0.015 eV/Å or for 150 steps, whichever comes first. Each hop is first relaxed halfway along, in up to 5 of the roomiest ways past the atoms in between. Only hops that may bear on a barrier, and a few more, get a band, by one of those ways. Another way gets one only if its middle lies below that band's top, so a lower way can be missed. A band starts with 5 to 9 images between its ends, and has springs of 1 eV/Å² and the improved tangent. FIRE moves it to 0.3 eV/Å or for 25 steps, and then, with its top image climbing and looser limits for the others, to 0.04 eV/Å or for 80 steps. A band that passes a resting place is split there. A top image that hasn't settled is then moved on its own, by BFGS. A hop is given up if its ends relax to other places, if over 0.12 eV/Å is left on its top image, or if an atom jumps over 2.2 Å between images. In a larger cell BFGS relaxes each form and saddle to 0.01 eV/Å or for 110 steps, with a saddle kept from moving along its unstable mode, or along its band if none is found. It counts as lost there if its fastest atom's distance to one of its 4 nearest neighbours changes by over 0.3 Å. Any band still running 120 minutes into the search is stopped, and so is any relaxation at 180 minutes.", "Fixed settings of the denser bands in PET-MAD: up to 12 hops that still have no saddle, and may decide the easiest path or the barrier that was asked for, get such bands from two starts, and keep the lower. Those have 7 to 35 images between their ends, whatever number the run has set, and springs of 5 eV/Å². FIRE moves them whole for up to 250 steps, and only then do their top images climb, by BFGS. They are given up 220 minutes into the search, and in this potential the search's other two limits on time are 180 minutes longer than usual.", "Fixed settings of DFT's correction of a hop: it takes up to 10 quasi-Newton steps, which start from the potential's force constants and move no atom over 0.2 Å. They end once the next is predicted to change the energy by under 0.02 eV, or 0.06 after the last that is allowed, and that change is added. A saddle whose first forces reach 0.15 eV/Å (rms) is also tested by a step off it, if any step is left.", "The values leave out spin–orbit coupling."], "caution": "Some of these results are doubtful; see the notes after them.", "structure": {"cell": {"a": 3.188, "c": 15.632}, "sites": [["Sc", "3a", 0, 0, 0], ["Hf", "3b", 0, 0, 0.5], ["N", "6c", 0, 0, 0.2484]], "relaxed_in": "r²SCAN", "starting_structure": "a calculated one, made by putting other elements into a structure from the Materials Project or the Crystallography Open Database and relaxing it with the learned potential PET-OMat"}, "values": {"barrier_eV": 4.28, "path_crosses_the_crystal": "in the ab plane", "hops_calculated_in_DFT": [{"between": "two N sites", "length_Å": 3.19, "direction": "along a", "saddle_above_the_lowest_form_eV": 4.28}, {"between": "two N sites", "length_Å": 3.23, "direction": "along ⟨2 −2 1⟩", "saddle_above_the_lowest_form_eV": 4.59}, {"between": "two N sites", "length_Å": 3.15, "direction": "along ⟨2 −2 1⟩", "saddle_above_the_lowest_form_eV": 4.68}], "neighbours_of_the_moving_atom": {"at_the_limiting_saddle": "1 Sc at 1.91 Å and 3 Hf at 1.94 to 2.16 Å", "nearest_other_atom_there": "N at 2.44 Å", "nearest_Sc_there_had_they_not_moved": "1.67 Å", "nearest_Sc_when_it_is_on_its_lattice_site": "3 at 2.27 Å"}, "size_correction_in_the_barrier_eV": -0.1, "by_the_learned_potential_alone": {"barrier_eV": 4.26, "energies_along_the_limiting_hop_without_size_correction_eV": [0.0, 1.48, 3.61, 4.36, 3.64, 1.5, 0.0], "limiting_hop_bows_by_Å": 0.3}}, "ground_state": {"method": "r²SCAN", "program": "dft", "energy_above_hull_meV_per_atom": 0, "magnetic_order": "none"}, "notes_on_the_results": {"notes": ["On the potential's vacancy and saddle, r²SCAN found forces of 0.20 eV/Å (rms). Relaxing them in r²SCAN moved atoms by up to 0.29 Å. That took 1 step for the vacancy and 5 steps for the saddle.", "Joining hops into one network in all three directions takes 4.68 eV, by a calculation that rests partly on structures which only the potential relaxed.", "The potential's own barrier is rough, as any over 3 eV is, since a potential learns few cells that are so squeezed.", "In the supercell the potential has 4.36 eV for the saddle that limits its own easiest path, and on the same structures, with no atom moved, a second potential, PET-OMat, has 4.26 eV.", "The search follows a limited number of forms and hops, and can miss a lower path. Of 5 candidate hops, 3 were followed to a saddle. The search dropped 2 of the 5 beforehand, for lying over about 5 eV halfway or for sliding to another resting place."]}, "run_times": {"this_property": ["The learned potential PET-MAD, relaxations and nudged elastic bands for a vacancy's hops, then single points of the smaller cell in PET-OMat (63 atoms, at least 3 paths, minima and saddles relaxed again with 255 atoms): 2.1 min on 16 vCPUs (AMD EPYC).", "The learned potential PET-MAD, finite-difference Hessian to precondition DFT's steps, 4 runs (63 atoms): 57 to 74 s each on 4 vCPUs (AMD EPYC), summing to 4.4 min.", "r²SCAN single point, 12 runs (63 atoms, 108 k-points): 70 s to 5.6 min each on 16 vCPUs, summing to 38 min.", "Together these used 11 vCPU-hours."]}}